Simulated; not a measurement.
{"formula": "CdSO4·H2O", "space_group": "P2_1/c", "property": "point defect", "of": {"defect": "Cl on O's site", "site": ["O", "4e", 0.2771, 0.098, 0.235]}, "method": {"name": "DD-RSH-CAM supercell at one k-point, with the atoms held where r²SCAN left them after a search in PBEsol, and corrected for its size", "program": "VASP 6.6.1, with our DFT code for the band gap and the permittivities, and pydefect 0.10.1 for the correction", "known_error": "Seventeen donors' levels were 0.19 eV from measured ones on average, but the six deeper than 0.1 eV were 0.4 off and the worst 1.7."}, "notes": ["VASP then ran DD-RSH-CAM on four of the defect's structures and on the perfect cell, with the atoms held. Those are the states that were stable in r²SCAN or might become so, and the hybrid hasn't tested any other charge. The valence-band top is the perfect cell's highest level, moved by r²SCAN's step from its k-point to the true top, and the gap of 8.3 eV is DD-RSH-CAM's by our DFT code. DD-RSH-CAM's share of exact exchange falls from 100% at short range to 37% at long range, which is the inverse of the crystal's electronic permittivity, and is half way between at 0.3 Å.", "Only the nearest neighbours are listed, so longer bonds may be left out.", "In our tests on nine oxides of Zn, Cd or main-group metals, DD-RSH-CAM's gap was always wider than the measured one, by 0.7 eV on average. So this gap may be too wide, and levels may lie nearer one edge or both than is given.", "The remaining notes are on the crystal's structure and ground state.", "The gap in r²SCAN is typically 20 to 30% too narrow, by our tests."], "caution": "Some of these results are doubtful; see the notes after them.", "structure": {"cell": {"a": 7.646, "b": 7.438, "c": 8.168, "beta": 122.5}, "sites": [["Cd", "4e", 0.2162, 0.2389, 0.4547], ["H", "4e", 0.2071, 0.5199, 0.6908], ["H", "4e", 0.4267, 0.0696, 0.3003], ["S", "4e", 0.2562, 0.6185, 0.2425], ["O", "4e", 0.1135, 0.7356, 0.6148], ["O", "4e", 0.1328, -0.0001, 0.7885], ["O", "4e", 0.2771, 0.098, 0.235], ["O", "4e", 0.3302, 0.5142, 0.1349], ["O", "4e", 0.4351, 0.6979, 0.4161]], "relaxed_in": "r²SCAN", "starting_structure": "a calculated one from the Materials Project"}, "values": {"host_band_gap_eV": 8.32, "stable_charges": [1, -1], "transition_levels": [{"charges": "+1/-1", "above_valence_band_eV": 5.64, "below_conduction_band_eV": 2.68}]}, "ground_state": {"method": "r²SCAN", "program": "our DFT code", "energy_above_hull_meV_per_atom": 0, "magnetic_order": "none"}, "notes_on_the_results": {"notes": ["Charges from +1 to −1 were calculated, in a supercell of 108 atoms whose images lie 10.6 Å apart. There, at one mean-value k-point, away from Γ, VASP relaxed 13 defect structures with PBEsol, and then, with r²SCAN, the best at each charge that the defect held. A relaxation stops, often at its first step in the second functional, once it is predicted to gain under 4 meV more in the first or 8 meV in the second, and that gain is counted. One that runs out of steps may have up to 50 meV left. The size correction (after Kumagai and Oba) uses a static permittivity of 6.5 to 7.8 by axis. Of three sites it is on the one that is lowest at a charge of +1, by 0.60 and 0.68 eV in PBEsol. Its other charges were started only there, and on another site its levels may differ. Of the five sites that O has, only three were calculated.", "As the Fermi level rises through the gap, the defect's charge goes from +1 to −1. (+1/−1) lies 5.64 eV above the valence-band top and 2.68 eV below the conduction-band bottom. It takes more than one electron at once (negative U), and there the charge 0 lies 1.99 eV higher.", "Counting from the valence-band top, the study from r²SCAN's energies, in HSE06's gap of 5.6 eV, has (+1/−1) at 3.77 eV. That puts (+1/−1) 1.86 eV below HSE06's conduction-band bottom.", "At a charge of +1, it has 2 H at 1.84 Å and 2 Cd at 2.58 to 2.61 Å, where O had 2 H at 0.99 Å and 2 Cd at 2.33 to 2.41 Å, and 2 H atoms have moved 0.7 to 0.9 Å away from the defect's site. At a charge of −1, it has 2 H at 2.39 to 2.89 Å and 2 Cd at 2.40 to 2.47 Å, where O had 2 H at 0.99 Å and 2 Cd at 2.33 to 2.41 Å, and lies 0.3 Å off the site, and one H atom has moved 2.4 Å away from the defect's site.", "At a charge of +1, DD-RSH-CAM leaves a force of 1.8 eV/Å, net of any in the perfect cell, on an atom, so that state might gain up to some tenths of an eV by relaxing.", "At a charge of −1 the extra electrons spread widely from each of the search's usual starting structures that settled in PBEsol, whose conduction band lies too low. So four distorted starting structures were relaxed again at a k-point where that band lies 0.55 eV higher. The lowest structure that kept those electrons localised was relaxed in r²SCAN at the usual k-point, and kept them there too."]}, "run_times": {"this_property": ["Our DFT code, r²SCAN DFPT permittivity and Born charges with their ground state (36 atoms, 3×3×3 k-mesh, further k-points of its own for the field's response): 23 s on 16 vCPUs (AMD EPYC).", "Our DFT code, RPA@r²SCAN dielectric matrix at one q-point with its ground state (36 atoms, 2 k-points, 1,634 empty bands, 150 eV screening cutoff): 29 s on 16 vCPUs (AMD EPYC).", "Our DFT code, DD-RSH-CAM single point (36 atoms, 20 k-points): 2.3 min on 16 vCPUs (Intel Xeon).", "Our DFT code, r²SCAN single point (36 atoms, 3×3×3 k-mesh): 8 s on 4 vCPUs (AMD EPYC).", "Our DFT code, HSE06 single point (36 atoms, 20 k-points): 95 s on 16 vCPUs (AMD EPYC).", "Our DFT code, r²SCAN single point with band energies (36 atoms, 48 k-points, bands at 4 k-points): 8 s on 16 vCPUs (AMD EPYC).", "Our DFT code, r²SCAN DFPT Γ-point phonons, permittivity and Born charges with their ground state (36 atoms, 3×3×3 k-mesh, further k-points of its own for the field's response): 82 s on 16 vCPUs (AMD EPYC).", "pydefect, finite-size charge corrections, 21 runs: 2 to 6 s each on 4 vCPUs, summing to 52 s.", "Its runs, timed or not, include those on the perfect crystal, and the semilocal search for the defect's structures."]}}